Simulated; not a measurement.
{"material": "amorphous SiO₂/largely crystalline HfO₂ with an oxide layer of 50% Al and 50% Ta", "family": "dipole layers between amorphous silica and largely crystalline hafnia", "design": {"dopant": "Ta", "codopant": "Al", "share": 50}, "added_cations_1e14_per_cm2": {"Al": 3.63, "Ta": 3.63}, "method": "Learned potentials made this structure. NEP89 quenched the two films, and PET-MAD relaxed them, and then, with every mass set to 25 u, melted the middle of the stack at 5000 K, held it at 3200 K for 4.5 ps, cooled it to 1400 K in 9 ps and then to 100 K, and relaxed it. r²SCAN at 500 eV (PAW, Γ point, dipole correction) then relaxed it for up to 12 steps, towards 0.12 eV/Å. Atoms tagged 0 stayed where the potentials put them, and those tagged 2 moved as one body. The undoped stacks' and crystalline oxides' values were calculated beforehand in the DFT code, with the same PAW files. A threshold shift is the vacuum step of a blank, which is the same stack with a layer of HfO₂, less this stack's.", "check_against_measurements": "This method missed its check: for six elements, differences between mean shifts were 0.32 V off, where 0.25 was allowed and predicting no change gives 0.44. That supports a large change's direction, and not its size. The other quantities are unchecked. Measured with Al alone, in other stacks: +40 mV for each 10¹⁴/cm² (Suarez-Segovia et al., IEEE Electron Device Letters), and +0.12 V for 0.56 nm of its oxide (Zheng et al., IEEE Transactions on Electron Devices, 2022).", "limits": "There is no silicon channel, gate metal or fixed charge, and the layer was put at the interface by hand. The potentials have no explicit long-range electrostatics. PET-MAD's energies favour large dipoles more than r²SCAN's do, so it probably exaggerates differences between layers. The slab's free faces can set its gap. The melt's height is fixed by an assumed volume for each oxide, which the added thickness mostly repeats.", "note": "This is one small glass. Its step scatters from glass to glass by 0.6 to 1.2 V, depending on the layer, so only the mean of many is a prediction. A state's shares are as the DFT code divides it among the atoms, and another division would give other shares.", "zero_of_the_shifts": "The blank only adds HfO₂ to HfO₂, which should shift nothing, yet its vacuum step lies 0.26 ± 0.05 V from that of the stack with no layer, for an unknown cause. So the zero of these shifts is unsure by about that much, and those from the blank were mostly more negative than the measured ones.", "threshold_shift_of_all_cells_V": {"mean": 0.101, "standard_error": 0.066, "cells": 125, "mean_from_the_stack_with_no_layer": 0.368}, "r2SCAN": {"vacuum_step_hafnia_less_silica_eV": -2.02, "slab_gap_eV": 4.01, "highest_filled_state_shares": {"O": 0.95, "Si": 0.02, "Hf": 0.02, "Ta": 0.01, "Al": 0.01}, "lowest_empty_state_shares": {"O": 0.4, "Si": 0.0, "Hf": 0.6, "Ta": 0.01, "Al": 0.0}, "threshold_shift_V": 1.004, "largest_force_left_eV_per_angstrom": 0.101, "dopants": {"Al": {"effective_coordination_number": 4.36, "oxygen_bond_angstrom": 1.793, "share_of_its_oxygens_on_Si": 0.24, "share_of_its_oxygens_on_Hf": 0.47}, "Ta": {"effective_coordination_number": 4.71, "oxygen_bond_angstrom": 1.92, "share_of_its_oxygens_on_Si": 0.33, "share_of_its_oxygens_on_Hf": 0.33}}, "Si_O_Si_bridges": 43, "oxygens_on_one_Si": 10, "O_O_bonds": 0}, "structure_from_the_learned_potentials": {"cell_angstrom": [10.5, 10.5, 29.0], "elements": "O Si O O O Si Si Si Si O O Si O O O O Si O O O O O O Si O Si O O O O O Si O O O O Si O O Si O O Si O Si Si O O O Si Si Si Si O Si Si O Si O O O Si Si O O O O O O O O O O Hf O O O Hf Hf Hf O O O Hf O O O O Hf Hf Hf Hf O Hf Hf O O O O O Hf Hf O O O Hf Hf Hf O O O O O O O Hf O O O O O O O Hf O O Hf Hf Hf O O Hf O O O O Hf O O O O O O Hf O O O Ta O O O Al O O Ta Al O Ta O Al O O O O O O Ta Al", "tags": "100111011111110000011000110101110111101010111000010100011101000001110001222211122121211111112122112221212221222211121112211212122111221122112212111111111111111111111111", "positions_angstrom": [[6.76, 1.129, 13.733], [4.524, 10.298, 5.759], [1.972, 4.996, 6.305], [5.32, 1.157, 11.549], [4.196, 7.658, 11.748], [4.015, 1.642, 10.69], [3.104, 3.962, 6.875], [10.164, 6.098, 11.68], [5.266, 0.785, 13.117], [1.189, 8.951, 9.779], [10.166, 4.699, 10.855], [9.357, 1.02, 10.829], [3.692, 0.45, 9.592], [8.968, 2.523, 10.406], [4.598, 0.019, 7.397], [3.506, 0.895, 5.095], [0.924, 6.164, 6.77], [7.426, 4.479, 6.152], [9.435, 8.549, 8.469], [0.853, 6.406, 12.772], [7.913, 9.324, 14.353], [1.912, 10.171, 6.7], [0.801, 6.593, 8.339], [9.848, 1.529, 6.103], [8.804, 6.263, 12.53], [7.345, 5.988, 11.876], [3.828, 8.836, 5.534], [6.419, 5.751, 13.164], [4.62, 3.964, 6.208], [2.678, 8.407, 13.816], [4.803, 5.896, 9.948], [0.168, 7.819, 9.218], [3.237, 8.404, 8.053], [2.858, 1.963, 11.786], [6.735, 7.23, 11.038], [2.729, 9.84, 11.685], [1.181, 9.808, 11.188], [7.57, 10.186, 7.352], [5.504, 5.533, 15.558], [2.565, 8.672, 6.579], [8.753, 0.516, 12.241], [9.697, 3.078, 6.51], [6.798, 5.236, 14.659], [4.276, 1.663, 14.016], [5.202, 7.375, 10.517], [2.15, 1.126, 5.978], [9.974, 0.565, 7.416], [9.91, 5.659, 6.386], [6.497, 2.114, 6.739], [4.692, 4.449, 9.23], [7.138, 0.727, 6.168], [8.205, 0.29, 13.711], [8.919, 4.444, 6.858], [8.658, 4.427, 8.476], [4.135, 9.626, 8.682], [8.836, 4.095, 10.083], [5.173, 8.687, 9.535], [3.644, 8.883, 12.654], [6.092, 4.233, 8.354], [0.458, 0.736, 10.844], [2.488, 2.455, 6.874], [8.942, 10.105, 8.234], [6.124, 3.7, 6.811], [1.508, 7.546, 6.096], [8.492, 1.073, 5.324], [7.54, 4.722, 10.856], [8.634, 0.123, 9.71], [10.041, 7.195, 10.538], [3.309, 4.565, 8.34], [6.03, 0.002, 5.223], [0.724, 1.404, 5.246], [4.475, 3.076, 10.056], [3.551, 2.711, 22.087], [5.301, 3.828, 22.368], [0.054, 5.238, 21.886], [5.294, 5.198, 23.837], [3.512, 6.678, 17.972], [7.115, 0.289, 19.738], [7.157, 5.759, 19.837], [7.054, 1.245, 23.477], [7.052, 10.488, 21.896], [7.031, 1.79, 18.287], [1.8, 10.448, 23.849], [5.266, 2.804, 18.595], [7.048, 7.962, 22.078], [5.341, 9.343, 20.051], [1.785, 6.619, 19.956], [1.817, 9.294, 20.249], [1.754, 7.984, 18.516], [3.55, 0.191, 19.72], [1.823, 2.703, 18.304], [3.733, 5.099, 16.208], [3.539, 5.238, 21.886], [8.648, 3.063, 18.561], [8.804, 3.826, 22.371], [8.798, 5.201, 23.838], [9.032, 1.387, 19.704], [5.1, 4.012, 20.232], [8.806, 10.449, 23.848], [5.301, 10.449, 23.851], [5.298, 9.079, 22.378], [3.51, 5.376, 19.764], [3.548, 10.487, 21.894], [4.924, 9.707, 13.234], [0.053, 2.711, 22.088], [3.544, 6.49, 23.472], [1.802, 3.829, 22.374], [0.034, 0.001, 19.837], [0.053, 10.489, 21.89], [0.047, 7.963, 22.081], [5.305, 2.391, 23.897], [1.794, 7.642, 23.901], [1.608, 1.278, 19.706], [5.163, 6.535, 19.975], [5.324, 1.304, 20.031], [3.552, 1.242, 23.477], [0.898, 2.031, 14.208], [8.826, 4.22, 20.282], [5.72, 8.252, 16.529], [1.804, 2.391, 23.905], [5.299, 7.639, 23.899], [2.5, 6.182, 15.228], [3.474, 4.129, 18.094], [7.046, 6.492, 23.467], [7.09, 3.638, 14.448], [7.044, 5.237, 21.882], [5.098, 7.969, 18.486], [8.799, 9.079, 22.374], [0.053, 1.24, 23.478], [8.706, 7.935, 16.849], [3.394, 9.246, 18.273], [0.12, 5.377, 19.728], [7.055, 2.712, 22.084], [8.794, 7.641, 23.898], [8.1, 5.912, 15.366], [1.857, 4.032, 20.184], [1.797, 9.079, 22.375], [3.547, 7.962, 22.087], [0.716, 1.785, 16.984], [0.429, 6.496, 17.649], [1.798, 5.199, 23.848], [8.802, 2.392, 23.904], [8.726, 9.342, 20.281], [0.047, 6.493, 23.471], [3.609, 1.614, 18.247], [0.109, 4.912, 15.137], [8.951, 1.143, 14.865], [2.579, 2.582, 13.635], [6.538, 0.393, 16.085], [0.03, 3.902, 18.357], [0.082, 7.76, 14.973], [8.706, 8.25, 18.696], [2.295, 4.273, 12.968], [0.34, 9.131, 12.377], [7.029, 2.236, 15.726], [1.02, 8.079, 13.543], [8.73, 2.89, 16.496], [9.852, 6.451, 15.991], [2.927, 3.496, 15.376], [10.261, 2.137, 15.567], [5.577, 2.998, 16.546], [9.096, 6.691, 19.652], [7.034, 7.432, 18.747], [7.634, 9.743, 18.082], [10.492, 9.048, 18.445], [7.037, 4.364, 18.441], [7.263, 9.161, 16.211], [1.515, 5.308, 14.112]]}, "structure_after_r2SCAN": {"cell_angstrom": [10.5, 10.5, 29.0], "elements": "O Si O O O Si Si Si Si O O Si O O O O Si O O O O O O Si O Si O O O O O Si O O O O Si O O Si O O Si O Si Si O O O Si Si Si Si O Si Si O Si O O O Si Si O O O O O O O O O O Hf O O O Hf Hf Hf O O O Hf O O O O Hf Hf Hf Hf O Hf Hf O O O O O Hf Hf O O O Hf Hf Hf O O O O O O O Hf O O O O O O O Hf O O Hf Hf Hf O O Hf O O O O Hf O O O O O O Hf O O O Ta O O O Al O O Ta Al O Ta O Al O O O O O O Ta Al", "tags": "100111011111110000011000110101110111101010111000010100011101000001110001222211122121211111112122112221212221222211121112211212122111221122112212111111111111111111111111", "positions_angstrom": [[6.674, 0.89, 13.733], [4.524, 10.298, 5.759], [1.972, 4.996, 6.305], [5.278, 1.093, 11.541], [4.033, 7.582, 11.695], [3.988, 1.618, 10.675], [3.104, 3.962, 6.875], [10.085, 6.049, 11.656], [5.174, 0.645, 13.079], [1.138, 8.905, 9.843], [10.107, 4.643, 10.855], [9.254, 0.974, 10.854], [3.65, 0.418, 9.598], [8.867, 2.488, 10.46], [4.598, 0.019, 7.397], [3.506, 0.895, 5.095], [0.924, 6.164, 6.77], [7.426, 4.479, 6.152], [9.435, 8.549, 8.469], [0.803, 6.332, 12.723], [7.722, 9.002, 14.232], [1.912, 10.171, 6.7], [0.801, 6.593, 8.339], [9.848, 1.529, 6.103], [8.74, 6.221, 12.533], [7.272, 5.929, 11.896], [3.828, 8.836, 5.534], [6.36, 5.538, 13.158], [4.62, 3.964, 6.208], [2.582, 8.296, 13.836], [4.798, 5.867, 9.952], [0.134, 7.788, 9.229], [3.237, 8.404, 8.053], [2.815, 1.895, 11.756], [6.629, 7.215, 11.16], [2.62, 9.808, 11.754], [1.079, 9.761, 11.244], [7.57, 10.186, 7.352], [5.393, 5.195, 15.534], [2.565, 8.672, 6.579], [8.607, 0.37, 12.21], [9.697, 3.078, 6.51], [6.701, 4.96, 14.635], [4.195, 1.516, 13.994], [5.134, 7.351, 10.533], [2.15, 1.126, 5.978], [9.974, 0.565, 7.416], [9.91, 5.659, 6.386], [6.497, 2.114, 6.739], [4.69, 4.427, 9.228], [7.138, 0.727, 6.168], [8.086, -0.022, 13.652], [8.919, 4.444, 6.858], [8.658, 4.427, 8.476], [4.135, 9.626, 8.682], [8.778, 4.056, 10.076], [5.15, 8.673, 9.562], [3.522, 8.781, 12.652], [6.092, 4.233, 8.354], [0.354, 0.691, 10.914], [2.488, 2.455, 6.874], [8.942, 10.105, 8.234], [6.124, 3.7, 6.811], [1.508, 7.546, 6.096], [8.492, 1.073, 5.324], [7.486, 4.72, 10.82], [8.578, 0.107, 9.695], [9.953, 7.14, 10.513], [3.309, 4.565, 8.34], [6.03, 0.002, 5.223], [0.724, 1.404, 5.246], [4.472, 3.049, 10.054], [3.422, 2.324, 22.03], [5.172, 3.441, 22.311], [-0.075, 4.851, 21.829], [5.166, 4.812, 23.78], [3.402, 6.31, 17.922], [6.987, -0.078, 19.693], [7.039, 5.376, 19.773], [6.925, 0.858, 23.421], [6.923, 10.101, 21.839], [6.916, 1.439, 18.295], [1.671, 10.061, 23.793], [5.139, 2.425, 18.54], [6.92, 7.575, 22.022], [5.216, 8.959, 20.009], [1.66, 6.243, 19.889], [1.691, 8.91, 20.195], [1.631, 7.626, 18.46], [3.426, -0.185, 19.664], [1.717, 2.325, 18.257], [3.611, 4.829, 16.19], [3.41, 4.852, 21.83], [8.54, 2.683, 18.518], [8.676, 3.439, 22.314], [8.669, 4.814, 23.781], [8.929, 1.007, 19.652], [4.986, 3.635, 20.176], [8.678, 10.062, 23.791], [5.173, 10.062, 23.794], [5.17, 8.692, 22.321], [3.39, 5.002, 19.715], [3.419, 10.1, 21.837], [4.837, 9.573, 13.19], [-0.075, 2.324, 22.032], [3.416, 6.103, 23.415], [1.673, 3.442, 22.318], [-0.084, -0.368, 19.779], [-0.076, 10.102, 21.833], [-0.082, 7.576, 22.025], [5.176, 2.004, 23.841], [1.665, 7.255, 23.844], [1.5, 0.903, 19.664], [5.044, 6.161, 19.913], [5.18, 0.924, 19.984], [3.424, 0.855, 23.421], [0.794, 1.743, 14.204], [8.706, 3.84, 20.227], [5.582, 7.927, 16.462], [1.675, 2.004, 23.848], [5.17, 7.252, 23.843], [2.447, 5.948, 15.183], [3.36, 3.76, 18.053], [6.917, 6.105, 23.41], [7.01, 3.369, 14.419], [6.915, 4.85, 21.825], [4.997, 7.606, 18.43], [8.67, 8.692, 22.317], [-0.076, 0.853, 23.421], [8.589, 7.679, 16.786], [3.276, 8.873, 18.23], [-0.005, 5.009, 19.67], [6.926, 2.325, 22.027], [8.666, 7.254, 23.842], [7.979, 5.646, 15.36], [1.735, 3.653, 20.132], [1.668, 8.692, 22.318], [3.418, 7.575, 22.031], [0.591, 1.344, 16.991], [0.305, 6.146, 17.591], [1.669, 4.812, 23.792], [8.674, 2.005, 23.848], [8.601, 8.959, 20.22], [-0.082, 6.106, 23.415], [3.49, 1.232, 18.186], [-0.003, 4.77, 14.98], [8.874, 0.705, 14.856], [2.458, 2.387, 13.641], [6.431, 0.083, 16.055], [-0.076, 3.53, 18.299], [0.006, 7.573, 14.976], [8.56, 7.898, 18.635], [2.163, 4.072, 12.974], [0.235, 9.059, 12.424], [6.932, 1.922, 15.649], [0.923, 7.973, 13.554], [8.646, 2.502, 16.448], [9.749, 6.214, 15.931], [2.774, 3.215, 15.409], [10.162, 1.68, 15.558], [5.49, 2.647, 16.5], [8.972, 6.319, 19.587], [6.918, 7.032, 18.665], [7.437, 9.372, 18.046], [10.366, 8.68, 18.395], [6.943, 4.0, 18.374], [7.116, 8.84, 16.12], [1.416, 5.195, 14.025]]}, "run_times": ["melt and quench of 2 cells with the learned potential PET-MAD, 64 runs (168 atoms): 2,241 to 5,120 s each on 4 vCPUs (AMD EPYC, Intel Xeon).", "r²SCAN relaxation, 128 runs (168 atoms): 85 to 1,260 s each on 16 vCPUs (AMD EPYC, Intel Xeon).", "HSE06 single point, 3 runs (168 atoms): 426 to 1,190 s each on 16 vCPUs (AMD EPYC, Intel Xeon)."]}